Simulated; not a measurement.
{"formula": "Ca5FeO6", "space_group": "C2/m", "property": "electronic permittivity and Born charges", "method": {"name": "HSE06 perturbation theory, with the ions held, on the structure from r²SCAN+U (U = 2.5 eV on Fe), in its magnetic order", "program": "dft", "known_error": "In our tests of HSE06 on 15 magnetic insulators, beside four in which it gave no value or didn't finish, the electronic permittivity was typically 6% from the measured one, and no crystal's mean error was much over 10%, except in two compounds of Eu, whose values were 20 and 51% too high."}, "notes": ["The indices and the reflectance, at normal incidence, hold well below the gap and above the vibrations, and the polarisability is by Clausius and Mossotti's relation. A single permittivity is a mean over directions, and the single index and the reflectance follow from the mean electronic permittivity. The principal indices are listed lowest first, and the birefringence is their spread.", "Tensors have x along a and y in the plane of a and b, and a Born tensor is that of the atom at its site's listed position, with a row for each direction of the field. An element's sites are numbered in the structure's order.", "The structure's stability wasn't tested in HSE06.", "The remaining notes are on the crystal's structure and ground state.", "In our tests on oxides, the gap in r²SCAN with a U missed measured ones by 0.5 eV on average, and was about as often too wide as too narrow.", "r²SCAN+U can choose the wrong magnetic order, or give one to a crystal that really has none."], "caution": "The crystal's structure or ground state is in some doubt; see the notes after the results.", "values": {"electronic_permittivity": 3.55, "refractive_index": 1.88, "principal_refractive_indices": [1.883, 1.883, 1.888], "birefringence": 0.006, "reflectance_below_the_gap": 0.094, "electronic_polarisability_Å3_per_formula_unit": 17.3, "electronic_permittivity_tensor": [[3.56, 0, -0.01], [0, 3.55, 0], [-0.01, 0, 3.56]], "born_charges_e": [{"site": "Ca1", "mean": 2.39, "tensor": [[2.4, 0, 0.11], [0, 2.29, 0], [0.11, 0, 2.46]]}, {"site": "Ca2", "mean": 2.34, "tensor": [[2.24, 0, -0.07], [0, 2.33, 0], [-0.05, 0, 2.44]]}, {"site": "Ca3", "mean": 2.33, "tensor": [[2.43, 0, -0.01], [0, 2.38, 0], [-0.03, 0, 2.19]]}, {"site": "Fe", "mean": 2.14, "tensor": [[2.33, 0, -0.26], [0, 1.92, 0], [-0.26, 0, 2.17]]}, {"site": "O1", "mean": -2.3, "tensor": [[-2.39, 0, 0.16], [0, -2.21, 0], [0.16, 0, -2.29]]}, {"site": "O2", "mean": -2.32, "tensor": [[-2.33, 0.06, 0], [0.06, -2.31, 0.09], [0, 0.09, -2.33]]}]}, "structure": {"cell": {"a": 5.752, "b": 10.073, "c": 5.743, "beta": 108.51}, "sites": [["Ca", "2a", 0, 0, 0], ["Ca", "4g", 0, 0.335, 0], ["Ca", "4h", 0, 0.1695, 0.5], ["Fe", "2d", 0, 0.5, 0.5], ["O", "4i", 0.2674, 0, 0.7313], ["O", "8j", 0.2484, 0.1646, 0.2476]], "relaxed_in": "r²SCAN+U (U = 2.5 eV on Fe)", "starting_structure": "a calculated one from the Alexandria database"}, "ground_state": {"method": "r²SCAN+U", "program": "dft", "energy_above_hull_meV_per_atom": 34, "magnetic_order": "antiferromagnetic", "kind_of_order_is_decided_in_this_method": false}, "notes_on_the_results": {"notes": ["The remaining notes are on the crystal's structure and ground state.", "The lowest calculated mixture of competing phases rests on the fitted energy of Fe, with which that metal's compounds are usually off by 0.1 eV for each of its atoms, and seldom by over 0.3. Alloys and other metal-rich compounds of Fe are left out in r²SCAN+U, and one of them might lower the mixture.", "The magnetic order is undecided, since the lowest states are too close to rank with confidence.", "The gap depends on the order: in r²SCAN+U and on the same k-points, another state, with a net moment of 4.0 μB per formula unit, has a gap that is 0.25 eV narrower."]}, "run_times": {"this_property": ["HSE06 single point (24 atoms, 18 k-points, spin-polarised): 5.6 min on 16 vCPUs (Intel Xeon).", "HSE06 DFPT permittivity and Born charges with their ground state (24 atoms, 18 k-points, further k-points of its own for the field's response, spin-polarised): 7.7 min on 32 vCPUs (Intel Xeon).", "Together these used 5.6 vCPU-hours."]}}